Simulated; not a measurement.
{"formula": "BaAuGe", "space_group": "P6_3/mmc", "property": "optical response and colour of a metal", "method": {"name": "r²SCAN", "program": "dft", "known_error": "In our tests on 21 metals, its reflectance near 633 nm missed the measured one by 4 percentage points in the median, but by 19 to 28 in copper, TiN and AuAl₂, and in an earlier test by 38 in VN."}, "notes": ["The spectrum is that of independent particles, without local fields or spin–orbit coupling. The free electrons' damping isn't calculated, but taken as 0.1 eV. The transitions between bands are smeared by 0.1 eV, and their lifetimes, which would smooth peaks and dips, are left out.", "r²SCAN puts the filled d bands of Au too high, so any transitions from them begin too low, in a true metal by some tenths of an eV. These are the figures of the magnetic order that is given, and can change much with that order. The plasma energy and colour can be far off if the moments are false.", "The lowest plasmon is taken as the first energy at which ε₁ rises through zero with an ε₂ under 2, or under 5 if that zero is sharp. The strongest peak of energy loss can lie far higher."], "caution": "The crystal's structure or ground state is in some doubt; see the notes after the results.", "values": {"unscreened_plasma_energy_of_free_electrons_eV": 4.28, "least_unscreened_plasma_energy_over_polarisations_eV": 1.55, "polarisation_of_plasmon_and_onset": "across c", "lowest_plasmon_eV": 2.93, "interband_onset_eV": null, "width_of_clear_window_above_plasmon_eV": 0.0, "reflectance_percent": {"450 nm": 44, "550 nm": 59, "633 nm": 53, "650 nm": 54}, "permittivity_at_633_nm": {"ε1": -2.6, "ε2": 12}, "dip_in_reflectance": {"wavelength_nm": 410, "reflectance_percent": 16}, "interband_ε2": {"0.5 eV": 5.8, "0.75 eV": 7.4, "1 eV": 8.8, "1.25 eV": 17, "1.5 eV": 22, "2 eV": 12, "3 eV": 2.9, "5 eV": 6.4}, "plasmonic_quality_−ε1/ε2_at_633_nm": 0.21, "colour_CIELAB": {"L*": 80, "a*": -10, "b*": 15, "C*": 18}, "sunlight_absorbed_by_an_opaque_piece_percent": 49, "daylight_through_a_10_nm_film_percent": 36, "width_of_hyperbolic_range_eV": 0.35, "absorption_of_a_small_sphere_in_water_um2_per_um3": {"400 to 700 nm": 29, "700 to 1350 nm": 5.4}, "mean_interband_ε2_from_800_to_2500_nm": 12}, "structure": {"cell": {"a": 4.463, "c": 9.82}, "sites": [["Ba", "2a", 0, 0, 0], ["Au", "2c", "1/3", "2/3", 0.25], ["Ge", "2d", "1/3", "2/3", 0.75]], "relaxed_in": "r²SCAN", "starting_structure": "a calculated one from the Alexandria database"}, "ground_state": {"method": "r²SCAN", "program": "dft", "energy_above_hull_meV_per_atom": 35, "magnetic_order": "ferromagnetic", "kind_of_order_is_decided_in_this_method": false}, "notes_on_the_results": {"notes": ["A reflectance is a flat surface's at normal incidence, and the colour is that of its mirror reflection in daylight. They and ε are means over polarisations. The film is free-standing, and the sunlight is AM1.5G. The sphere is far smaller than the wavelength, and a value for a range is a mean over photon energy. The dip is the lowest clear local minimum from 390 to 750 nm, and its place is only rough.", "The crystal is so anisotropic that the film is calculated from the whole tensor of ε, and not from its mean. The film's value is the daylight that passes through flat grains which are much wider than the wavelength, averaged over all their orientations, for unpolarised light that falls face on. A single crystal 10 nm thick would pass 32 to 39%, depending on its orientation. A film whose grains are far smaller than its thickness would pass 36%, by Bruggeman's effective medium. We haven't tested either model of the grains against a measured film, and grains of a size between them can give a value outside both.", "The free electrons' plasma energy is 4.28 eV (5.1 across c and 1.6 along c). The plasmon is given for light polarised across c, where the crystal conducts best. That polarisation's ε₁ first rises through zero at 1.06 eV, but with an ε₂ of 15 that is too damped to count as a plasmon. The lowest zero that is sharp, or has little loss, is the plasmon at 2.93 eV. By axis, the lowest plasmons are: 2.93 eV (a zero at 1.06 eV is too damped) across c and none under 8 eV (a zero at 0.41 eV is too damped) along c.", "Up to 8 eV, the mean ε₂ of the transitions between bands has local peaks of 22 at 1.5 eV and 8.6 at 4.5 eV. For light polarised across c, the ε₂ of the transitions between bands is already over 1 at 0.3 eV, the lowest energy that is looked at, so no onset is given. It is over 1 at the plasmon, so no clear window, in which it would stay under 1, opens there.", "At 633 nm, by axis, ε is −8.6 + 15i across c and 9.5 + 7.9i along c. Depending on the polarisation, it reflects 63% across c and 34% along c, a contrast of 29 points.", "Between 0.5 and 5 eV, a small sphere of it in water absorbs with its most prominent peak at 2.73 eV, where its cross-section for each volume is 79 μm² per μm³ and ε is −3.1 + 2.6i for the polarisation that absorbs most. The sphere's plasmon needs ε₁ near −3.5 and a small ε₂.", "From 0.50 eV to 0.85 eV the crystal is hyperbolic: ε₁ is negative for one polarisation and positive for another, and in both larger in size than ε₂. The loss matters least at 0.63 eV, where ε is −43 + 19i across c and 7.0 + 3.2i along c. Its lower end is set by the positive ε₁, and just beyond it ε is 3.6 + 3.9i along c. Its upper end is set by the negative ε₁, and just beyond it ε is −14 + 14i across c.", "The remaining notes are on the crystal's structure and ground state.", "The magnetic order is undecided, since the lowest states are too close to rank with confidence. DFT often gives a metal weak moments that the real one lacks, so this one's may not be real."]}, "run_times": {"this_property": ["r²SCAN single point with independent-particle optics (6 atoms, 605 k-points, 101 bands, k·p interpolation between the k-points, spin-polarised): 2.2 min on 4 vCPUs (Intel Xeon)."]}}